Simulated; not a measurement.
{"formula": "SbP3O9", "space_group": "Cc", "property": "band gap under pressure", "method": {"name": "r²SCAN, from cells of slightly less and more volume with the shape and atoms relaxed, at 0 K", "program": "dft", "known_error": "In our tests of r²SCAN on nine mostly stiff crystals without moments, the gap's dE/d ln V was on average 1.0 eV from the measured one and its dE/dP 7 meV per GPa, though a soft crystal's error per GPa can be many times that."}, "notes": ["The slopes leave out spin–orbit coupling, which can change them.", "The remaining notes are on the crystal's structure and ground state.", "The gap in r²SCAN is typically 20 to 30% too narrow, by our tests."], "caution": "Some of these results are doubtful; see the notes after them.", "structure": {"cell": {"a": 13.938, "b": 6.595, "c": 10.267, "beta": 124.76}, "sites": [["Sb", "4a", 0, 0.2667, 0], ["P", "4a", 0.17, 0.1424, 0.8796], ["P", "4a", 0.2449, 0.4263, 0.736], ["P", "4a", 0.3437, 0.0611, 0.6758], ["O", "4a", 0.0614, 0.2432, 0.8481], ["O", "4a", 0.1601, 0.0357, 0.2872], ["O", "4a", 0.1215, 0.5066, 0.1158], ["O", "4a", 0.2504, 0.3171, 0.8776], ["O", "4a", 0.2647, 0.2514, 0.6465], ["O", "4a", 0.248, 0.1035, 0.0682], ["O", "4a", 0.3408, 0.5755, 0.8029], ["O", "4a", 0.402, 0.0038, 0.3461], ["O", "4a", 0.42, 0.1045, 0.6219]], "relaxed_in": "r²SCAN", "starting_structure": "a calculated one from the Alexandria database"}, "values": {"gap_slope_with_pressure_meV_per_GPa": 15.7, "gap_slope_with_log_volume_eV": -0.66, "least_direct_gap_slope_with_log_volume_eV": -0.95, "hydrostatic_bulk_modulus_GPa": 42.0}, "ground_state": {"method": "r²SCAN", "program": "dft", "energy_above_hull_meV_per_atom": 0, "band_gap_eV": 5.17, "band_gap_with_spin_orbit_eV": 5.1, "magnetic_order": "none"}, "notes_on_the_results": {"notes": ["With 2% less and more volume (steps of 0.02 in ln V), and the shape and atoms relaxed, the pressure changes by +0.88 and −0.80 GPa, which is a bulk modulus of 42.0 GPa. Each 1% of volume changes a by 0.28%, b by 0.56% and c by 0.30%, and the angles too.", "The r²SCAN gap changes by +16 meV when squeezed and by −11 meV when stretched, so dE/d ln V is −0.66 eV and dE/dP is 15.7 meV per GPa.", "The least direct gap changes by +22 meV when squeezed and by −16 meV when stretched, so its dE/d ln V is −0.95 eV and its dE/dP is 22.6 meV per GPa.", "A slope of under 1 eV in the volume is within the method's error, so even its sign is unsure.", "The remaining notes are on the crystal's structure and ground state.", "The crystal's relaxation moved far from the starting structure."]}, "run_times": {"this_property": ["r²SCAN relaxation in a fixed cell, 7 runs (26 atoms, 108 k-points): from 35 s (5 steps) to 78 s (7 steps) on 16 vCPUs (AMD EPYC), summing to 6.3 min.", "r²SCAN single point with band energies, 3 runs (26 atoms, 30 k-points): from 14 s (bands at 31 k-points) to 21 s (bands at 50 k-points) on 16 vCPUs (AMD EPYC), summing to 55 s.", "Together these used 1.9 vCPU-hours."]}}